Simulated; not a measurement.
{"material": "amorphous B₄₅N₂₉H₂₆ at 2.031 g/cm³", "family": "covalent amorphous films", "design": {"base": "B", "second": "H", "second_percent": 26, "third": "N", "third_percent": 29, "fourth": null, "fourth_percent": 0, "packing": 73}, "nominal_atomic_percent": {"B": 45.0, "H": 26.0, "N": 29.0}, "method": "One cell of this glass, which learned potentials quenched from the melt and DFT then relaxed. One cell's values scatter about the glass's. Springs hindered gas molecules from forming while it was hot, and where there is Si they also hinder any O from bonding to C or H. The density is an input. So fast a quench leaves far more dangling bonds than a real film has, and the composition may really crystallise or unmix. VASP then calculated the cells in r²SCAN+rVV10 at one k-point, without spin. A cell counts as relaxed if no force is over 0.15 eV/Å. A learned potential proposes how the ions follow a strain or a field, and directions in which it slides are pinned. That can leave one cell's modulus a fifth too high. The moduli are Voigt's averages, an upper bound. Neighbours are counted within 0.4 Å of the sum of their covalent radii but not across four-membered rings, and their means are over the atoms other than hydrogen. The mean bond length averages each kind of bond's median, and leaves out bonds to hydrogen. The formation energy is from the elements' crystals and molecules, whose runs had their own cutoff and k-meshes, with no correction. The electrons' responses are plain r²SCAN's. The spectrum is of independent electrons on a finer mesh, with the empty bands raised by HSE06's shift. The index is at 633 nm, from ε∞ in a finite field, with that spectrum's dispersion. A defect's absorption can pull a cell's index below √ε∞.", "check_against_measurements": {"summary": "Against measurements on deposited films, at their measured densities, this method's mean error, and its root-mean-square error in a change, were: Young's modulus 15% high and 31% (9 cases, and 4 with no value); index 31% high and 76% (10 cases, and 7 with no value); dielectric constant κ 4% low and 23% (13 cases, and 1 with no value). Over amorphous materials of all sorts, they were 1% high and 2% for 50 bond lengths, and 1% high and 13% for 53 coordination numbers. The index did no better than predicting no change. No formation energy or thermal conductivity was compared.", "properties": {"Young's modulus": {"bar": "missed, with an error in a change of 31%, against a bar of 22% and 143% for predicting no change", "least_change_taken_as_resolved": "37%"}, "dielectric constant κ": {"bar": "missed, with an error in a change of 23%, against a bar of 15% and 40% for predicting no change", "least_change_taken_as_resolved": "27%"}, "mean bond length": {"bar": "missed, with an error in a change of 2.7% among films, against a bar of 2% and 22% for predicting no change", "least_change_taken_as_resolved": "4%"}, "mean coordination number": {"bar": "missed, with an error in a change of 13% (15% among films), against a bar of 10% and 69% for predicting no change", "least_change_taken_as_resolved": "17%"}}, "failed": {"refractive index": "an error in a change of 76%, against a bar of 3.5% and 18% for predicting no change"}}, "atoms_in_the_cell": {"B": 55, "H": 32, "N": 35}, "density_g_per_cm3": 2.031, "youngs_modulus_gpa": 166.293, "mean_coordination": 3.767, "mean_bond_length_angstrom": 1.567, "formation_energy_ev_per_atom": -0.53, "pressure_gpa": 2.415, "static_dielectric_constant": 5.94, "refractive_index": 2.109, "bulk_modulus_gpa": 112.982, "shear_modulus_gpa": 66.269, "electronic_dielectric_constant": 4.194, "hse06_gap_between_levels_at_gamma_ev": 3.057, "failures": [], "structure_from_the_learned_potential": {"cubic_cell_side_angstrom": 9.702, "positions_angstrom": {"B": [[7.149, 2.043, 6.89], [5.348, 6.698, 3.4], [8.301, 6.097, 9.227], [8.573, 6.473, 2.844], [1.939, 1.713, 6.519], [1.141, 0.383, 0.947], [5.344, 1.489, 5.302], [2.5, 4.336, 1.3], [9.627, 3.151, 1.21], [0.324, 7.676, 8.365], [2.557, 2.9, 8.731], [8.438, 9.641, 7.964], [3.269, 0.573, 8.535], [2.062, 5.596, 8.919], [7.462, 4.553, 7.245], [9.379, 2.127, 3.973], [4.91, 9.637, 8.982], [8.121, 1.427, 2.959], [1.171, 5.413, 3.183], [2.223, 6.878, 6.812], [8.495, 0.328, 1.677], [6.529, 3.719, 5.06], [8.402, 5.608, 5.178], [6.641, 3.02, 9.206], [4.356, 5.903, 5.518], [1.295, 2.182, 1.098], [4.032, 8.724, 0.633], [8.732, 2.997, 2.645], [3.363, 4.613, 7.121], [0.073, 4.852, 1.095], [1.084, 4.041, 7.198], [3.455, 1.935, 1.354], [4.959, 2.744, 3.329], [0.76, 7.11, 5.022], [5.826, 5.299, 8.963], [6.848, 9.445, 6.141], [5.338, 3.682, 1.205], [3.023, 0.335, 1.257], [9.24, 0.443, 3.806], [0.937, 2.813, 2.757], [2.37, 9.071, 5.33], [2.397, 9.127, 9.697], [4.978, 8.806, 4.649], [8.298, 1.998, 1.231], [0.19, 5.48, 7.106], [5.911, 4.592, 2.478], [9.661, 1.727, 0.239], [7.11, 7.535, 4.595], [0.81, 9.4, 2.791], [1.923, 1.149, 2.391], [6.874, 6.552, 1.326], [3.607, 8.693, 8.592], [9.01, 7.911, 0.989], [1.144, 1.124, 4.001], [3.033, 6.987, 4.046]], "H": [[8.353, 8.022, 6.152], [6.989, 1.342, 3.314], [0.432, 2.896, 5.666], [5.963, 9.535, 8.491], [3.326, 9.078, 3.393], [1.492, 8.482, 3.034], [5.443, 5.734, 5.942], [7.951, 9.502, 9.024], [9.6, 1.689, 8.755], [3.118, 6.103, 9.118], [4.194, 3.82, 6.834], [1.622, 6.203, 1.048], [5.081, 9.539, 0.605], [0.041, 7.919, 4.556], [8.949, 2.67, 4.93], [8.122, 3.947, 2.942], [7.484, 9.513, 1.343], [8.788, 9.538, 4.686], [3.628, 7.773, 7.85], [6.326, 5.042, 7.669], [1.674, 8.17, 0.016], [8.473, 2.919, 8.249], [4.387, 7.718, 1.141], [4.523, 1.134, 9.059], [8.066, 6.413, 7.327], [8.84, 5.112, 0.303], [2.659, 3.945, 3.475], [0.441, 9.062, 6.805], [6.264, 1.797, 1.089], [4.893, 5.952, 8.611], [3.573, 4.864, 1.394], [3.697, 1.252, 4.007]], "N": [[9.647, 6.002, 5.731], [5.527, 3.877, 9.454], [1.918, 0.77, 5.368], [7.612, 0.694, 6.963], [9.682, 5.607, 2.452], [4.609, 2.613, 1.913], [0.021, 9.154, 1.472], [1.235, 6.531, 7.894], [9.177, 7.298, 9.456], [1.484, 5.295, 0.597], [4.401, 1.898, 4.316], [2.304, 4.226, 8.113], [7.021, 2.117, 0.503], [6.9, 6.095, 9.687], [5.87, 3.821, 3.737], [7.927, 6.449, 4.098], [7.988, 7.325, 1.835], [1.127, 2.9, 6.401], [1.742, 6.475, 3.99], [6.255, 2.475, 5.833], [2.546, 2.906, 0.531], [9.614, 8.871, 7.65], [8.46, 5.587, 7.8], [2.658, 1.722, 7.865], [3.443, 8.588, 4.301], [7.495, 4.593, 5.743], [1.812, 7.964, 6.005], [1.876, 4.079, 2.836], [3.237, 5.862, 6.477], [5.541, 0.076, 5.569], [5.849, 7.925, 3.976], [5.924, 6.022, 2.332], [7.524, 3.13, 7.916], [4.191, 6.148, 4.127], [7.402, 8.161, 5.843]]}}, "structure_relaxed_by_dft": {"cubic_cell_side_angstrom": 9.702, "positions_angstrom": {"B": [[7.11, 2.038, 6.9], [5.354, 6.707, 3.406], [8.274, 6.128, 9.218], [8.553, 6.493, 2.856], [1.927, 1.675, 6.555], [1.145, 0.374, 0.994], [5.325, 1.489, 5.295], [2.489, 4.372, 1.298], [9.628, 3.172, 1.182], [0.294, 7.662, 8.346], [2.536, 2.913, 8.746], [8.423, 9.663, 7.975], [3.181, 0.578, 8.682], [2.04, 5.606, 8.907], [7.478, 4.545, 7.234], [9.428, 2.176, 3.94], [4.992, 9.643, 8.971], [8.139, 1.458, 2.974], [1.173, 5.433, 3.186], [2.193, 6.844, 6.787], [8.511, 0.347, 1.676], [6.521, 3.721, 5.059], [8.393, 5.611, 5.17], [6.63, 3.028, 9.195], [4.317, 5.836, 5.493], [1.299, 2.176, 1.108], [4.094, 8.759, 0.671], [8.754, 3.036, 2.626], [3.337, 4.599, 7.146], [0.066, 4.873, 1.088], [1.069, 4.038, 7.167], [3.505, 1.988, 1.251], [4.97, 2.747, 3.305], [0.748, 7.111, 5.004], [5.822, 5.316, 8.93], [6.814, 9.436, 6.156], [5.398, 3.689, 1.174], [3.013, 0.402, 1.165], [9.224, 0.472, 3.832], [0.946, 2.843, 2.714], [2.37, 9.05, 5.323], [2.412, 8.979, 0.08], [4.97, 8.813, 4.641], [8.31, 2.024, 1.225], [0.182, 5.487, 7.099], [5.926, 4.598, 2.464], [9.65, 1.714, 0.235], [7.09, 7.541, 4.599], [0.822, 9.385, 2.817], [1.918, 1.141, 2.387], [6.842, 6.567, 1.316], [3.625, 8.703, 8.664], [8.991, 7.908, 0.996], [1.173, 1.076, 3.996], [3.036, 7.002, 4.051]], "H": [[8.311, 7.998, 6.184], [7.003, 1.417, 3.332], [0.417, 2.813, 5.678], [5.888, 9.1, 8.417], [3.315, 9.099, 3.392], [1.496, 8.469, 3.09], [5.393, 5.581, 5.907], [7.985, 9.59, 9.068], [9.599, 1.638, 8.743], [3.101, 6.113, 9.093], [4.173, 3.803, 6.875], [1.615, 6.238, 1.031], [5.116, 9.572, 0.653], [0.03, 7.917, 4.519], [8.993, 2.737, 4.889], [8.127, 3.978, 2.939], [7.487, 9.555, 1.328], [8.771, 9.569, 4.725], [3.686, 7.806, 7.895], [6.316, 5.04, 7.64], [1.701, 8.028, 0.159], [8.468, 2.903, 8.242], [4.413, 7.759, 1.234], [5.077, 1.147, 9.002], [8.072, 6.412, 7.315], [8.821, 5.103, 0.311], [2.682, 3.965, 3.447], [0.373, 9.013, 6.758], [6.267, 1.827, 1.11], [4.896, 5.958, 8.532], [3.559, 4.906, 1.373], [3.691, 1.26, 3.96]], "N": [[9.636, 6.02, 5.72], [5.518, 3.886, 9.413], [1.916, 0.742, 5.399], [7.571, 0.688, 6.981], [9.674, 5.635, 2.467], [4.624, 2.633, 1.879], [0.04, 9.134, 1.51], [1.216, 6.522, 7.888], [9.166, 7.303, 9.46], [1.475, 5.324, 0.589], [4.403, 1.896, 4.282], [2.256, 4.222, 8.12], [7.023, 2.166, 0.531], [6.878, 6.114, 9.665], [5.883, 3.811, 3.723], [7.887, 6.442, 4.102], [7.966, 7.334, 1.837], [1.11, 2.861, 6.422], [1.748, 6.474, 3.998], [6.23, 2.477, 5.837], [2.544, 2.946, 0.535], [9.575, 8.852, 7.631], [8.461, 5.585, 7.802], [2.624, 1.695, 7.938], [3.449, 8.598, 4.288], [7.508, 4.577, 5.74], [1.8, 7.945, 5.988], [1.899, 4.112, 2.808], [3.223, 5.837, 6.478], [5.508, 0.076, 5.579], [5.847, 7.945, 3.962], [5.915, 6.02, 2.326], [7.518, 3.128, 7.915], [4.188, 6.171, 4.122], [7.36, 8.145, 5.868]]}}, "run_times": ["melt and quenches on learned NEPs in LAMMPS, and an anneal on PET-MAD-S 1.6, 6 runs (120 to 122 atoms): 6,236 to 7,207 s each on 4 vCPUs (AMD EPYC).", "r²SCAN+rVV10 relaxation in VASP, 4 runs (120 to 122 atoms): 466 to 952 s each on 16 vCPUs (AMD EPYC).", "r²SCAN response to a field in VASP, 3 runs (120 to 122 atoms): 412 to 586 s each on 16 vCPUs (AMD EPYC, Intel Xeon).", "r²SCAN+rVV10 force constants in VASP, 3 runs (120 to 122 atoms): 601 to 679 s each on 16 vCPUs (AMD EPYC).", "r²SCAN+rVV10 elastic constants in VASP, 4 runs (120 to 122 atoms): 535 to 1,211 s each on 16 vCPUs (AMD EPYC, Intel Xeon).", "HSE06 levels in VASP, 3 runs (120 to 122 atoms): 63 to 75 s each on 16 vCPUs (AMD EPYC).", "r²SCAN optical spectrum in VASP, 3 runs (120 to 122 atoms): 247 to 503 s each on 16 vCPUs (AMD EPYC, Intel Xeon)."]}